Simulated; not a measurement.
{"formula": "LaAlO3", "space_group": "R-3c", "property": "a dopant's or impurity's charge states, levels and formation energy", "of": {"defect": "interstitial B"}, "series": ["Guests between the atoms in LaAlO3 (R-3c)", "B between the atoms in different crystals"], "results": {"r²SCAN": {"method": {"name": "r²SCAN supercell at one k-point, searched from several starting structures in PBEsol, corrected for its size, and set against HSE06's band edges, with the energies of the states that are stable or nearly so from a larger supercell of 200 atoms", "program": "VASP 6.6.1 for the supercells and the alignment of the band edges, and our DFT code for the host's permittivities, gap in HSE06 and competing phases, with our own scripts for the search, the relaxations and the size correction", "known_error": "As it's run here, against 10 measured levels of interstitials (all in Si or Ge), this method was 0.08 eV off on average, or 7% of the gap (18% at worst), where guessing mid-gap is 27% off. Any that it didn't find in the gap (2) count as at its edge. That passed our mark. The tests of the method as it's run here weren't blind: the calculation, and our rules for which values count, were refined after results on those cases had been seen, though nothing was fitted to them. Formation energies were checked only for 8 interstitial 3d metals in Si, and were 0.43 eV (16%) from measured ones on average, and mostly too low.", "formation_energies": "They are VASP's, all lowered by 0.15 eV, which is our DFT code's difference from it on single points at a charge of +3, each with its own elements. That is because VASP's PAW files here are lighter. At a charge of −1 the shifted energy still lies about 0.13 eV below our DFT code's."}, "values": {"host_band_gap_in_HSE06_eV": 5.32, "stable_charges": [3, 2, -1, -2, -3], "further_charges_may_be_stable": true, "transition_levels": [{"charges": "+3/+2", "above_valence_band_eV": 4.12}, {"charges": "+2/-1", "above_valence_band_eV": 4.4, "below_conduction_band_eV": 0.92}, {"charges": "-1/-2", "above_valence_band_eV": 4.77, "below_conduction_band_eV": 0.55}, {"charges": "-2/-3", "above_valence_band_eV": 4.96, "below_conduction_band_eV": 0.35}], "formation_energy_with_fermi_level_at_valence_band_top_eV": {"+3": -5.73, "+2": -1.61, "+1": 2.82, "0": 7.39, "-1": 11.59, "-2": 16.36, "-3": 21.33}, "formation_energy_with_fermi_level_in_mid_gap_eV": 2.25, "growth_for_these_energies": {"favours_the_defect": "most", "chemical_potentials_from_elements_at_0_K_eV": {"B": -0.21}, "in_equilibrium_with": ["solid LaB₆ from the Materials Project", "solid Al₂O₃ from the Materials Project", "solid LaBO₃ from the Materials Project"]}, "unpaired_electrons": {"+3": 0, "+2": 1, "-1": 2, "-2": 1, "-3": 0}, "capture_of_a_carrier": {"charge_before": 2, "captures": "hole", "zero_phonon_line_eV": 4.13, "relaxation_energy_eV": 0.97, "mean_phonon_energy_meV": 83, "huang_rhys_factor": 11.7, "classical_barrier_to_nonradiative_capture_eV": 2.56, "emission_peak_if_radiative_eV": 3.15, "emission_width_at_300_K_eV": 0.7}}, "bader_charges": {"method": "Bader's partition of r²SCAN's density in our DFT code, on VASP's structures and spins, in units of e. They are usually much smaller than formal charges.", "by_the_cell's_charge": {"+3": {"guest": 2.36, "nearest_neighbours": [{"element": "O", "count": 3, "mean_charge": -1.63, "in_the_perfect_crystal": -1.58}]}, "+2": {"guest": 1.96, "nearest_neighbours": [{"element": "O", "count": 3, "mean_charge": -1.64, "in_the_perfect_crystal": -1.58}]}, "−1": {"guest": -0.22, "nearest_neighbours": [{"element": "O", "count": 1, "mean_charge": -1.65, "in_the_perfect_crystal": -1.58}]}, "−2": {"guest": -0.67, "nearest_neighbours": [{"element": "O", "count": 1, "mean_charge": -1.61, "in_the_perfect_crystal": -1.58}]}, "−3": {"guest": -1.1, "nearest_neighbours": [{"element": "O", "count": 1, "mean_charge": -1.58, "in_the_perfect_crystal": -1.58}]}}}, "second_code": {"method": "Our DFT code repeated the stable states in r²SCAN as single points on VASP's structures and spins, with its own PAW files and its own energies of the elements. It then searched each for a lower electronic state, with the spin free and the atoms held. The structures, the band edges, any change in a larger supercell and any hydrogen-like estimate are taken from the first calculation, so those aren't checked.", "levels_above_valence_band": {"(+3/+2)": {"VASP_eV": 4.12, "dft_eV": 4.18, "difference_as_percent_of_the_gap": 1.1}, "(+2/−1)": {"VASP_eV": 4.4, "dft_eV": 4.42, "difference_as_percent_of_the_gap": 0.5}, "(−1/−2)": {"VASP_eV": 4.77, "dft_eV": 4.75, "difference_as_percent_of_the_gap": -0.3}, "(−2/−3)": {"VASP_eV": 4.96, "dft_eV": 4.93, "difference_as_percent_of_the_gap": -0.6}}, "formation_energy_from_the_elements_in_mid_gap": {"VASP_eV": 2.19, "dft_eV": 2.04, "difference_as_percent": -7.0}, "search_by_charge": {"+3": "It found no state more than 0.05 eV lower.", "+2": "It found no state more than 0.05 eV lower.", "−1": "It found no state more than 0.05 eV lower.", "−2": "It found no state more than 0.05 eV lower.", "−3": "It found no state more than 0.05 eV lower."}}, "g0w0": {"method": "Our DFT code ran G₀W₀ from r²SCAN, without spin–orbit coupling, on the host's own cell, with a k-mesh of 3×3×3, and on the defect's closed shells, with the supercell's 80 sites and one k-point. A closed shell's quasiparticle gives the level with the atoms held, and our own code corrects that for the cell's size, taking its charge as a point. VASP's energy of the relaxation that follows is added where an electron leaves, and subtracted where one arrives. A level that takes several electrons at once is the mean of its steps. These levels weren't converged in the cell's size or checked against measurements, and a d or f level can depend strongly on the functional from which G₀W₀ starts.", "host's_gap_eV": 5.89, "levels": {"(+3/+2)": {"r²SCAN's_level_as_percent_of_HSE06's_gap": 78, "G₀W₀'s_level_above_its_valence_band_eV": 4.69, "as_percent_of_its_gap": 80, "steps": [{"from_charge": 3, "to_charge": 2, "G₀W₀'s_level_with_the_atoms_held_eV": 5.62, "r²SCAN's_relaxation_energy_eV": 0.96, "change_in_a_larger_supercell_eV": 0.04}]}, "(−2/−3)": {"r²SCAN's_level_as_percent_of_HSE06's_gap": 93, "G₀W₀'s_level_above_its_valence_band_eV": 5.26, "as_percent_of_its_gap": 89, "steps": [{"from_charge": -3, "to_charge": -2, "G₀W₀'s_level_with_the_atoms_held_eV": 4.64, "r²SCAN's_relaxation_energy_eV": 0.89, "further_fall_to_the_orientation_as_found_eV": 0.05, "note": "That relaxation is to the final state as relaxed again from its copy nearest the initial structure. The further fall is probably an artefact of this supercell and its k-point. It enters the level as a relaxation does, since the larger supercell's change counts from the orientation as found.", "change_in_a_larger_supercell_eV": -0.32}]}}}}, "HSE06": {"method": {"name": "HSE06 supercell at one k-point, with the atoms relaxed from where r²SCAN left them after a search in PBEsol, and corrected for its size, with r²SCAN's changes of energy in a larger supercell of 200 atoms", "program": "Our DFT code, after the semilocal runs in VASP 6.6.1, with our own scripts for the search, the relaxations and the size correction", "known_error": "As it's run here, against 9 measured levels of interstitials (all in Si or Ge), this method was 0.13 eV off on average, or 12% of the gap (28% at worst), where guessing mid-gap is 26% off. Any that it didn't find in the gap (2) count as at its edge. That missed our pass mark, since it lacked over a fifth of the levels. It gave no value for 1 more. The tests of the method as it's run here weren't blind: the calculation, and our rules for which values count, were refined after results on those cases had been seen, though nothing was fitted to them."}, "values": {"host_band_gap_eV": 5.48, "stable_charges": [3, 2, 1, -1, -2, -3], "transition_levels": [{"charges": "+3/+2", "above_valence_band_eV": 4.31, "below_conduction_band_eV": 1.17}, {"charges": "+2/+1", "above_valence_band_eV": 4.41, "below_conduction_band_eV": 1.07}, {"charges": "+1/-1", "above_valence_band_eV": 4.5, "below_conduction_band_eV": 0.98}, {"charges": "-1/-2", "above_valence_band_eV": 4.76, "below_conduction_band_eV": 0.72}, {"charges": "-2/-3", "above_valence_band_eV": 4.95, "below_conduction_band_eV": 0.53}]}}, "DD-RSH-CAM": {"method": {"name": "DD-RSH-CAM supercell at one k-point, with the atoms relaxed from where r²SCAN left them after a search in PBEsol, and corrected for its size, with r²SCAN's changes of energy in a larger supercell of 200 atoms", "program": "Our DFT code, after the semilocal runs in VASP 6.6.1, with our own scripts for the search, the relaxations and the size correction", "known_error": "As it's run here, against 9 measured levels of interstitials (all in Si or Ge), this method was 0.23 eV off on average, or 20% of the gap (54% at worst), and mostly too high, where guessing mid-gap is 26% off. Any that it didn't find in the gap (2) count as at its edge. That missed our pass mark, since it lacked over a fifth of the levels. It gave no value for 1 more. The tests of the method as it's run here weren't blind: the calculation, and our rules for which values count, were refined after results on those cases had been seen, though nothing was fitted to them."}, "values": {"host_band_gap_eV": 6.42, "stable_charges": [3, 1, -1, -2, -3], "further_charges_may_be_stable": true, "transition_levels": [{"charges": "+3/+1", "above_valence_band_eV": 5.2, "below_conduction_band_eV": 1.22}, {"charges": "+1/-1", "above_valence_band_eV": 5.22}, {"charges": "-1/-2", "above_valence_band_eV": 5.55, "below_conduction_band_eV": 0.86}, {"charges": "-2/-3", "above_valence_band_eV": 5.74, "below_conduction_band_eV": 0.68}]}}}, "formation_energy_from_the_elements_in_mid_gap": {"about": "The guest comes from its element at 0 K, and any atom that it replaces returns to its own, so no compound limits their chemical potentials. The Fermi level is in the middle of HSE06's gap, and each method has its own lowest charge there. The elements have r²SCAN's structures and magnetic orders in each method, but for weak moments and moves worth under 0.05 eV, and any change that r²SCAN found in a larger supercell is added in each. Unless it's noted otherwise, the r²SCAN and rev-vdW-DF2 values are VASP's, shifted by our DFT code's difference from it on single points in r²SCAN. The HSE06 value comes from the same code and supercells as its levels, with no dispersion forces. The rev-vdW-DF2 value comes from single points in VASP on r²SCAN's structures and spins, at each charge within 0.5 eV of the lowest in r²SCAN. HSE06's and rev-vdW-DF2's formation energies haven't been checked against measurements.", "r²SCAN": {"program": "VASP, shifted towards our DFT code", "charge": 3, "energy_eV": 2.04}, "HSE06": {"program": "our DFT code", "charge": 3, "energy_eV": 1.96, "by_charge_with_fermi_level_at_valence_band_top_eV": {"+3": -6.25, "+2": -1.95, "+1": 2.46, "−1": 11.46, "−2": 16.21, "−3": 21.16}}, "rev-vdW-DF2": {"program": "VASP, shifted towards our DFT code", "charge": 3, "energy_eV": 2.32}, "agreement": {"on_the_sign": "they agree", "spread_eV": 0.36, "spread_as_percent_of_the_mean_size": 17}}, "explaining_quantities": {"about": "These are for the first supercell, and the charges that came out stable, except those whose energy is only an estimate. Each functional relaxes from the last one's structure, and stops once it's predicted to gain under 8 meV more (16 in r²SCAN, after its first step), so distances may be a few hundredths of an Å off its own minimum, or still the last one's. One k-point can split bonds that should be equal, by as much as 6% for a soft centre in a narrow gap, and so a splitting of that size doesn't show a real distortion. A guest's move off its site may be false too. Orbitals are Kohn–Sham ones at the supercell's one k-point, which misses the band edges, and count from that functional's own valence-band top with no correction for the cell's charge, so they aren't transition levels. The nearest atoms needn't all be bonded.", "host_band_edges_on_r²SCAN's_structure_with_the_mean_potentials_aligned": {"r²SCAN": {"valence_band_top_eV": 0.0, "conduction_band_bottom_eV": 4.39}, "HSE06": {"valence_band_top_eV": -0.78, "conduction_band_bottom_eV": 4.54}}, "host_static_permittivity_in_r²SCAN_principal_values": [26.1, 26.1, 29.2], "r²SCAN": {"moments_and_shares": "within VASP's atomic spheres", "by_charge": {"+3": {"nearest_atoms_Å": {"O": [1.36, 1.37, 1.37], "Al": [2.37]}, "largest_move_of_a_host_atom_Å": 0.83, "the_cell's_moment_μB": 0, "highest_filled_orbital": {"eV": -0.16, "percent_on_the_guest": 0}, "lowest_empty_orbital": {"eV": 4.1, "percent_on_the_guest": 18}}, "+2": {"nearest_atoms_Å": {"O": [1.42, 1.43, 1.43], "Al": [2.36]}, "largest_move_of_a_host_atom_Å": 0.75, "the_cell's_moment_μB": 1, "moment_on_the_guest_μB": 0.28, "highest_filled_orbital": {"eV": 3.34, "percent_on_the_guest": 27}, "lowest_empty_orbital": {"eV": 4.56, "percent_on_the_guest": 12}}, "-1": {"nearest_atoms_Å": {"O": [1.35], "Al": [2.01, 2.26], "La": [2.47]}, "largest_move_of_a_host_atom_Å": 1.02, "the_cell's_moment_μB": 2, "moment_on_the_guest_μB": 0.52, "highest_filled_orbital": {"eV": 3.13, "percent_on_the_guest": 34}, "lowest_empty_orbital": {"eV": 4.36, "percent_on_the_guest": 21}}, "-2": {"nearest_atoms_Å": {"O": [1.4], "Al": [2.0, 2.16], "La": [2.39]}, "largest_move_of_a_host_atom_Å": 1.12, "the_cell's_moment_μB": 1, "moment_on_the_guest_μB": 0.27, "highest_filled_orbital": {"eV": 3.52, "percent_on_the_guest": 29}, "lowest_empty_orbital": {"eV": 4.72, "percent_on_the_guest": 20}}, "-3": {"nearest_atoms_Å": {"O": [1.45], "Al": [1.98, 2.09], "La": [2.5]}, "largest_move_of_a_host_atom_Å": 1.32, "the_cell's_moment_μB": 0, "highest_filled_orbital": {"eV": 3.7, "percent_on_the_guest": 28}, "lowest_empty_orbital": {"eV": 4.91, "percent_on_the_guest": 1}}}}, "HSE06": {"moments_and_shares": "Hirshfeld's and Voronoi's, in our DFT code", "by_charge": {"+3": {"nearest_atoms_Å": {"O": [1.35, 1.36, 1.36], "Al": [2.36]}, "largest_move_of_a_host_atom_Å": 0.87, "the_cell's_moment_μB": 0, "highest_filled_orbital": {"eV": -0.16, "percent_on_the_guest": 0}, "lowest_empty_orbital": {"eV": 5.37, "percent_on_the_guest": 22}}, "+2": {"nearest_atoms_Å": {"O": [1.42, 1.43, 1.43], "La": [2.33]}, "largest_move_of_a_host_atom_Å": 0.81, "the_cell's_moment_μB": 1, "moment_on_the_guest_μB": 0.28, "highest_filled_orbital": {"eV": 3.58, "percent_on_the_guest": 36}, "lowest_empty_orbital": {"eV": 5.66, "percent_on_the_guest": 10}}, "+1": {"nearest_atoms_Å": {"O": [1.5, 1.51, 1.54], "Al": [2.04]}, "largest_move_of_a_host_atom_Å": 0.65, "the_cell's_moment_μB": 0, "highest_filled_orbital": {"eV": 3.58, "percent_on_the_guest": 44}, "lowest_empty_orbital": {"eV": 5.94, "percent_on_the_guest": 2}}, "-1": {"nearest_atoms_Å": {"O": [1.34], "Al": [2.01, 2.26], "La": [2.49]}, "largest_move_of_a_host_atom_Å": 1.05, "the_cell's_moment_μB": 2, "moment_on_the_guest_μB": 0.66, "highest_filled_orbital": {"eV": 3.51, "percent_on_the_guest": 43}, "lowest_empty_orbital": {"eV": 5.42, "percent_on_the_guest": 32}}, "-2": {"nearest_atoms_Å": {"O": [1.39], "Al": [2.0, 2.15], "La": [2.4]}, "largest_move_of_a_host_atom_Å": 1.13, "the_cell's_moment_μB": 1, "moment_on_the_guest_μB": 0.33, "highest_filled_orbital": {"eV": 3.88, "percent_on_the_guest": 39}, "lowest_empty_orbital": {"eV": 5.75, "percent_on_the_guest": 31}}, "-3": {"nearest_atoms_Å": {"O": [1.46], "Al": [1.98, 2.08], "La": [2.49]}, "largest_move_of_a_host_atom_Å": 1.32, "the_cell's_moment_μB": 0, "highest_filled_orbital": {"eV": 4.12, "percent_on_the_guest": 40}, "lowest_empty_orbital": {"eV": 6.03, "percent_on_the_guest": 2}}}}, "DD-RSH-CAM": {"moments_and_shares": "Hirshfeld's and Voronoi's, in our DFT code", "by_charge": {"+3": {"nearest_atoms_Å": {"O": [1.34, 1.35, 1.35], "Al": [2.35]}, "largest_move_of_a_host_atom_Å": 0.89, "the_cell's_moment_μB": 0, "highest_filled_orbital": {"eV": -0.17, "percent_on_the_guest": 0}, "lowest_empty_orbital": {"eV": 6.58, "percent_on_the_guest": 13}}, "+1": {"nearest_atoms_Å": {"O": [1.49, 1.49, 1.53], "Al": [2.04]}, "largest_move_of_a_host_atom_Å": 0.65, "the_cell's_moment_μB": 0, "highest_filled_orbital": {"eV": 3.97, "percent_on_the_guest": 44}, "lowest_empty_orbital": {"eV": 6.98, "percent_on_the_guest": 2}}, "-1": {"nearest_atoms_Å": {"O": [1.33], "Al": [2.02, 2.28], "La": [2.5]}, "largest_move_of_a_host_atom_Å": 1.04, "the_cell's_moment_μB": 2, "moment_on_the_guest_μB": 0.67, "highest_filled_orbital": {"eV": 3.86, "percent_on_the_guest": 44}, "lowest_empty_orbital": {"eV": 6.55, "percent_on_the_guest": 29}}, "-2": {"nearest_atoms_Å": {"O": [1.39], "Al": [2.01, 2.17], "La": [2.41]}, "largest_move_of_a_host_atom_Å": 1.13, "the_cell's_moment_μB": 1, "moment_on_the_guest_μB": 0.33, "highest_filled_orbital": {"eV": 4.3, "percent_on_the_guest": 40}, "lowest_empty_orbital": {"eV": 6.88, "percent_on_the_guest": 29}}, "-3": {"nearest_atoms_Å": {"O": [1.45], "Al": [1.98, 2.08], "La": [2.51]}, "largest_move_of_a_host_atom_Å": 1.31, "the_cell's_moment_μB": 0, "highest_filled_orbital": {"eV": 4.53, "percent_on_the_guest": 41}, "lowest_empty_orbital": {"eV": 7.08, "percent_on_the_guest": 2}}}}}, "structure": {"host": {"relaxed_in": "r²SCAN", "relaxed_by": "our DFT code", "cell": {"a": 5.369, "c": 13.111}, "sites": [["La", "6a", 0, 0, 0.25], ["Al", "6b", 0, 0, 0], ["O", "18e", 0.47, 0, 0.25]], "starting_structure": "a measured one from the Crystallography Open Database"}, "defect_in_r²SCAN": {"supercell_vectors_Å": [[-5.369, 3.1, 8.74], [-5.369, -3.1, -8.74], [0.0, -6.199, 8.74]], "the_16_nearest_atoms_from_the_guest_by_charge_Å": {"+3": [["O", 0.96, -0.56, 0.79], ["O", -0.42, 1.26, 0.35], ["O", -0.44, -0.75, -1.05], ["Al", 0.87, -2.15, -0.46], ["Al", 0.87, 1.16, 1.88], ["La", -2.31, -0.57, 0.82], ["La", 1.01, 1.34, -1.88], ["O", 2.1, -1.21, -1.54], ["O", -0.56, 0.34, 2.8], ["O", 2.14, 1.85, 0.66], ["O", -0.53, -2.78, 0.65], ["O", -2.15, 1.24, -1.74], ["Al", -1.97, -0.35, -2.66], ["Al", -1.98, 2.64, -0.55], ["La", 0.77, -2.04, 2.89], ["La", 3.54, -0.43, 0.62]], "+2": [["O", 1.01, -0.58, 0.82], ["O", -0.45, -0.8, -1.1], ["O", -0.44, 1.31, 0.38], ["Al", 0.88, 1.13, 1.88], ["Al", 0.88, -2.15, -0.44], ["La", 0.99, 1.28, -1.8], ["La", -2.22, -0.57, 0.81], ["O", 2.13, -1.24, -1.53], ["O", -0.54, 0.32, 2.83], ["O", -0.49, -2.8, 0.68], ["O", 2.17, 1.84, 0.7], ["O", -2.12, 1.22, -1.72], ["Al", -1.93, -0.38, -2.63], ["Al", -1.94, 2.62, -0.51], ["La", 0.78, -2.04, 2.89], ["La", 3.55, -0.45, 0.64]], "-1": [["O", -1.01, 0.14, 0.88], ["Al", -0.24, -1.59, -1.21], ["Al", -0.35, 1.84, 1.27], ["La", 2.47, 0.13, 0.01], ["O", 0.96, -0.68, -2.33], ["La", -0.27, 1.62, -2.14], ["O", 1.12, 2.48, 0.13], ["La", -0.24, -1.54, 2.27], ["O", 1.16, -2.49, -0.24], ["O", -1.73, -0.66, -2.07], ["O", 0.97, 1.06, 2.4], ["O", -1.52, -2.39, -0.01], ["O", -1.56, 2.4, -0.09], ["La", -3.09, 0.13, -0.06], ["O", 2.27, -1.35, 2.06], ["O", -1.75, 1.42, 2.55]], "-2": [["O", -1.07, 0.1, 0.89], ["Al", -0.17, -1.62, -1.16], ["Al", -0.3, 1.78, 1.18], ["La", 2.39, 0.12, -0.01], ["O", 1.02, -0.7, -2.31], ["La", -0.24, 1.6, -2.12], ["La", -0.2, -1.55, 2.17], ["O", 1.02, 1.03, 2.34], ["O", -1.71, -0.69, -2.1], ["O", -1.48, -2.41, -0.02], ["O", -1.53, 2.38, -0.12], ["O", 1.18, 2.58, 0.12], ["O", 1.21, -2.61, -0.27], ["La", -3.06, 0.1, -0.11], ["O", 2.32, -1.39, 2.04], ["O", -1.71, 1.4, 2.58]], "-3": [["O", 0.56, -1.3, -0.34], ["Al", -1.39, 0.79, -1.16], ["Al", 1.48, -0.87, 1.19], ["La", -1.21, 0.68, 2.08], ["La", 1.35, 2.18, 0.01], ["O", -1.17, 2.34, -0.08], ["La", -1.41, -2.3, 0.01], ["La", 1.35, -0.69, -2.28], ["O", 0.11, -1.71, 2.18], ["O", 2.77, 0.04, 0.14], ["O", -1.51, -0.82, -2.19], ["O", 1.43, 0.67, 2.43], ["O", -2.91, 0.15, -0.06], ["O", -0.1, 1.53, -2.49], ["O", 2.0, -2.8, 0.33], ["O", -2.61, -1.53, 2.14]]}}}, "notes": {"on all the methods": ["Charges from +3 to −3 were calculated, in a supercell of 80 atoms whose images lie 10.7 Å apart. There, at one mean-value k-point, away from Γ, VASP relaxed 138 defect structures with PBEsol, and then, with r²SCAN, the best at each charge that the defect held. A relaxation stops, often at its first step in the second functional, once it is predicted to gain under 4 meV more in the first or 8 meV in the second (16 after its first step), and that gain is counted. One that runs out of steps may have up to 50 meV left. The size correction (after Kumagai and Oba) uses a static permittivity of 26 to 29 by axis. Of the structures in PBEsol, 84 began from random places, at charges of +3, +2, +1, 0, −1, −2 and −3, and twelve of these came to no usable end. Where PBEsol left other forms near the best there, the lowest few were relaxed in r²SCAN too. Last, 13 in PBEsol began from the best structure of a nearby charge. That stage, with its finds carried to nearby charges, lowered the first supercell's own state by 0.17 eV at −3. Since the first supercell's size can decide between close structures, 13 more of them, at charges of +3, +2, +1, −1, −2 and −3, were relaxed in r²SCAN in a larger one too. For the charge −3 such a structure lies 0.11 eV (2% of HSE06's gap) below the earlier choice there, and 0.04 eV below it in the first supercell. It takes that one's place in both cells. A structure that was replaced didn't go on to the hybrids, in which it could be the lower.", "Much of the conduction-band bottom lies on La, whose 4f levels r²SCAN misplaces, so the defect's levels are less sure than usual.", "Only its likeliest places and some random ones were calculated, so a lower one may have been missed.", "A guest that takes a host atom's site, and leaves that atom between the others, can count as this defect too, but the search often misses such forms. The values aren't compared with those of the two as separate defects, which may cost less.", "Only the nearest neighbours are listed, so longer bonds may be left out.", "Every value leaves out spin–orbit coupling, which in r²SCAN hardly changes the host's gap.", "The host was relaxed with its symmetry kept. On a coarser k-mesh that both codes took, VASP's gap with the supercell's PAW files differs from our DFT code's in HSE06 by +0.005 eV (+0.1%), and in DD-RSH-CAM by +0.012 eV (+0.2%).", "DD-RSH-CAM's share of exact exchange comes from the electronic permittivity in r²SCAN, and wasn't made self-consistent. Fitted to the screening in the random-phase approximation on r²SCAN's bands, its inverse range is 1.53 Å⁻¹.", "The search can still miss a lower structure. In 91 settled defects of a random sample, twelve further random starting structures at each charge that they held lowered the least energy at some Fermi level by over 0.1 eV in 11, in r²SCAN's first supercell. The median of those falls was 0.4 eV (17% of the gap), and the largest 1.9 eV. Counting unstable charges too, 27 of 424 states fell by over 0.1 eV. This record's values include no such further random structures.", "At a charge of −3, the stage with random starts replaced the search's earlier state, for a gain of under 0.5 eV. That earlier state may not have gone on to any larger supercell or hybrid, where it could be the lower. ", "To scale any error here, 0.1 eV is 1.9% of this crystal's gap in HSE06. The tests and other runs of ours that the methods' notes cite mostly used earlier builds of the programs."], "on r²SCAN": ["Aligned by the mean electrostatic potential, HSE06's valence-band top lies 0.78 eV below r²SCAN's, and its conduction-band bottom 0.14 eV above r²SCAN's, whose gap is 4.39 eV with the supercell's settings. Unless it is said below, a deep level stays put while those edges move, so its depth changes by that edge's shift.", "With r²SCAN, VASP also relaxed the states that are stable or nearly so in a larger supercell, of 200 atoms whose images lie 14.2 Å apart, and corrected them likewise. That changed their energies by +0.12 eV at +3, +0.16 eV at +2, +0.04 eV at +1, −0.04 eV at 0, −0.29 eV at −1, −0.43 eV at −2 and −0.75 eV at −3. The results include those changes, while the structures and the relaxation that follows a capture are the first cell's. Any other charge takes the change of the nearest one that was repeated, or of that one's earlier structure where the larger cell chose another. Counting from the valence-band top, and with the structures that the larger cell chose, the first cell alone gave (+3/+2) at 4.09 eV; (+2/+1) at 4.54 eV; (+1/−1) at 4.55 eV; (−1/−2) at 4.92 eV; (−2/−3) at 5.28 eV. A still larger cell might move (+2/−1), (−1/−2), (−2/−3) and the formation energy by up to as much again, either way.", "The level (+2/−1) takes more than one electron at once (negative U), and there the charge +1 lies 0.03 eV higher and 0 lies 0.19 eV higher.", "At a charge of +3, it has 3 O at 1.37 Å, and 2 O atoms have moved 0.8 Å towards it. At a charge of +2, with one unpaired electron and 80% of the atoms' spin on one B and two La, it has 3 O at 1.43 Å, and 2 O atoms have moved 0.7 to 0.8 Å towards it. At a charge of −1, with two unpaired electrons and 40% of the atoms' spin on one B, it has 1 O at 1.35 Å, and one O atom has moved 1.0 Å away from it. At a charge of −2, with one unpaired electron and 55% of the atoms' spin on one B and one La, it has 1 O at 1.40 Å, and one O atom has moved 1.1 Å away from it. At a charge of −3, it has 1 O at 1.45 Å, and one O atom has moved 1.3 Å away from it.", "At a charge of +1 it or the atoms near it can rearrange, but the best such structure that was found misses being stable by 0.03 eV where it comes nearest: it has 3 O at 1.50 to 1.55 Å.", "From its element at 0 K, whatever else that would form, it costs 0.21 eV less.", "At a charge of +2 the defect can capture a hole from the valence-band top, which frees 4.13 eV. The atoms then move, by 1.7 amu^½ Å in mass-weighted distance, and give 0.97 eV to phonons, so the emission peaks at 3.15 eV. Of that relaxation, 0.36 eV is the correction for the cell's size, mostly for the ions' polarisation beyond it. The motion and its forces are only those within the cell. By the forces that set off that motion, the phonons' mean energy is 83 meV, and so the Huang–Rhys factor is 12. That makes the band 0.67 eV wide at half its height in the cold, and 0.70 eV at 300 K. The two states' parabolas cross 2.6 eV up, which is the classical barrier to capture without light. Any error in HSE06's gap passes into these energies. Stiff modes rule the phonons' mean energy, so the Huang–Rhys factor is a lower bound. The hole is taken from its band's edge, though by this method it first traps itself in this crystal, by 0.36 eV, which would lower the zero-phonon line by as much. In our tests of an earlier version of this method in GaN, emission peaks were 0.15 to 0.9 eV too low, or 4 to 26% of its gap.", "O₂ is taken as no richer than at 1000 K and 1 bar, and all else is at 0 K. With the Fermi level less than 1.91 eV above the valence-band top its energy is below zero, so it would form until it had pushed the Fermi level back.", "The charge −2 is stable by only 0.10 eV, which is within this method's error, so it may not be stable at all. HSE06 often makes so wide a gap too narrow, by a few tenths of an eV or, in the widest, by over 2 eV, so levels may lie further from one edge or both than is given, and one just inside the true gap may be missed. The edges' error also passes into the formation energies of charged states, and of those with a shallow or localised carrier.", "The chemical potentials rest on energies at 0 K in r²SCAN, by our DFT code, of the elements, the host and any competing phases, each relaxed within its symmetry and searched for lower magnetic states in small cells. Those phases were picked from lists of known and predicted crystals by earlier calculations and learned potentials' estimates, so one may have been missed. Unmeasured cells that seem to be only the host with a little of the guest weren't counted."], "on HSE06": ["Our DFT code then relaxed the perfect cell and seven of the defect's structures in HSE06, on the same lattice. The perfect cell's atoms moved by up to 0.03 Å, which gained 0.03 eV, and the defect's structures were given the same moves beforehand. The valence-band top and the gap of 5.48 eV are HSE06's by our DFT code for the crystal's own cell, whose atoms were relaxed likewise, but on a k-mesh and with its symmetry kept. That widened the gap by 0.16 eV.", "At each structure's end our DFT code searched for a lower electronic state, with the net spin free. The atoms were held in that search, so it can miss a state that is lower only once they have moved. For the states that count it found none more than 0.03 eV lower.", "With r²SCAN, VASP also relaxed the states that are stable or nearly so in a larger supercell, of 200 atoms whose images lie 14.2 Å apart, and corrected them likewise. That changed their energies by +0.12 eV at +3, +0.16 eV at +2, +0.04 eV at +1, −0.04 eV at 0, −0.29 eV at −1, −0.43 eV at −2 and −0.75 eV at −3. HSE06 wasn't run in that cell, and its energies at those charges are given the same changes. A still larger cell might move a level by up to as much again, either way. Any other charge takes the change of the nearest one that was repeated, or of that one's earlier structure where the larger cell chose another.", "As the Fermi level rises through the gap, the defect's charge goes from +3 to +2, then +1, then −1, then −2, then −3. (+3/+2) lies 4.31 eV above the valence-band top and 1.17 eV below the conduction-band bottom. (+2/+1) lies 4.41 eV above the valence-band top and 1.07 eV below the conduction-band bottom. (+1/−1) lies 4.50 eV above the valence-band top and 0.98 eV below the conduction-band bottom. It takes more than one electron at once (negative U), and there the charge 0 lies 0.34 eV higher. (−1/−2) lies 4.76 eV above the valence-band top and 0.72 eV below the conduction-band bottom. (−2/−3) lies 4.95 eV above the valence-band top and 0.53 eV below the conduction-band bottom.", "Counting from the valence-band top, the study from r²SCAN's energies, in HSE06's gap of 5.32 eV on r²SCAN's structure, has (+3/+2) at 4.13 eV; (+2/−1) at 4.40 eV; (−1/−2) at 4.77 eV; (−2/−3) at 4.96 eV.", "At a charge of +3, it has 3 O at 1.36 Å, and 2 O atoms have moved 0.8 to 0.9 Å towards it. At a charge of +2, with one unpaired electron and 59% of the atoms' spin on one La and one B, it has 3 O at 1.43 Å, and 2 O atoms have moved 0.8 Å towards it. At a charge of +1, it has 3 O at 1.50 to 1.54 Å. At a charge of −1, with two unpaired electrons and 33% of the atoms' spin on one B, it has 1 O at 1.34 Å, and one O atom has moved 1.0 Å away from it. At a charge of −2, with one unpaired electron and 47% of the atoms' spin on one B and one La, it has 1 O at 1.39 Å, and one O atom has moved 1.1 Å away from it.", "The defect's own relaxation in HSE06 gained 0.08 eV at +3, 0.15 eV at +2, 0.05 eV at +1, 0.03 eV at 0, 0.06 eV at −1, 0.06 eV at −2 and 0.04 eV at −3.", "The following capture's numbers are only for information, and aren't settled, since one of its two states isn't counted as stable. At a charge of −1 the defect can capture a hole from the valence-band top, which frees 4.16 eV. Of that relaxation, 0.41 eV is the correction for the cell's size, mostly for the ions' polarisation beyond it. The motion and its forces are only those within the cell. Any error in HSE06's gap passes into these energies. So this capture's relaxation probably includes a step from one well to another, which one pair of parabolas doesn't describe, and no phonon energy, Huang–Rhys factor, barrier or width is given. This capture is at the level (0/−1), 4.16 eV above the valence-band top and 1.32 eV below the conduction-band bottom. That isn't among the levels above, since the state at a charge of 0 misses being stable by 0.34 eV where it comes nearest. In that state, with one unpaired electron and 68% of the atoms' spin on one B and two La, it has 2 O at 1.47 Å.", "The charges +2 and −2 are stable by 0.10 eV at most, which is within this method's error, so they may not all be stable. HSE06 often makes so wide a gap too narrow, by a few tenths of an eV or, in the widest, by over 2 eV, so levels may lie further from one edge or both than is given, and one just inside the true gap may be missed."], "on DD-RSH-CAM": ["Our DFT code then relaxed the perfect cell and seven of the defect's structures in DD-RSH-CAM, on the same lattice. The perfect cell's atoms moved by up to 0.02 Å, which gained 0.02 eV, and the defect's structures were given the same moves beforehand. The valence-band top and the gap of 6.42 eV are DD-RSH-CAM's by our DFT code for the crystal's own cell, whose atoms were relaxed likewise, but on a k-mesh and with its symmetry kept. That widened the gap by 0.10 eV. DD-RSH-CAM's share of exact exchange falls from 100% at short range to 23% at long range, which is the inverse of the crystal's electronic permittivity, and is half way between at 0.3 Å.", "At each structure's end our DFT code searched for a lower electronic state, with the net spin free. The atoms were held in that search, so it can miss a state that is lower only once they have moved. For the states that count it found none more than 0.03 eV lower.", "With r²SCAN, VASP also relaxed the states that are stable or nearly so in a larger supercell, of 200 atoms whose images lie 14.2 Å apart, and corrected them likewise. That changed their energies by +0.12 eV at +3, +0.16 eV at +2, +0.04 eV at +1, −0.04 eV at 0, −0.29 eV at −1, −0.43 eV at −2 and −0.75 eV at −3. DD-RSH-CAM wasn't run in that cell, and its energies at those charges are given the same changes. A still larger cell might move a level by up to as much again, either way. Any other charge takes the change of the nearest one that was repeated, or of that one's earlier structure where the larger cell chose another.", "As the Fermi level rises through the gap, the defect's charge goes from +3 to +1, then −1, then −2, then −3. (+3/+1) lies 5.20 eV above the valence-band top and 1.22 eV below the conduction-band bottom. It takes more than one electron at once (negative U), and there the charge 0 lies 0.39 eV higher. (−1/−2) lies 5.55 eV above the valence-band top and 0.86 eV below the conduction-band bottom. (−2/−3) lies 5.74 eV above the valence-band top and 0.68 eV below the conduction-band bottom.", "Counting from the valence-band top, the study from r²SCAN's energies, in HSE06's gap of 5.3 eV, has (+3/+2) at 4.13 eV; (+2/−1) at 4.40 eV; (−1/−2) at 4.77 eV; (−2/−3) at 4.96 eV.", "At a charge of +3, it has 3 O at 1.35 Å, and 2 O atoms have moved 0.9 Å towards it. At a charge of +1, it has 3 O at 1.49 to 1.53 Å. At a charge of −1, with two unpaired electrons and 34% of the atoms' spin on one B, it has 1 O at 1.33 Å, and one O atom has moved 1.0 Å away from it. At a charge of −2, with one unpaired electron and 47% of the atoms' spin on one B and one La, it has 1 O at 1.39 Å, and one O atom has moved 1.1 Å away from it. At a charge of −3, it has 1 O at 1.45 Å, and one O atom has moved 1.3 Å away from it.", "The defect's own relaxation in DD-RSH-CAM gained 0.10 eV at +3, 0.18 eV at +2, 0.06 eV at +1, 0.05 eV at 0, 0.06 eV at −1, 0.07 eV at −2 and 0.06 eV at −3.", "The following capture's numbers are only for information, and aren't settled, since one of its two states isn't counted as stable. At a charge of −1 the defect can capture a hole from the valence-band top, which frees 4.83 eV. Of that relaxation, 0.42 eV is the correction for the cell's size, mostly for the ions' polarisation beyond it. The motion and its forces are only those within the cell. Any error in DD-RSH-CAM's gap passes into these energies. So this capture's relaxation probably includes a step from one well to another, which one pair of parabolas doesn't describe, and no phonon energy, Huang–Rhys factor, barrier or width is given. This capture is at the level (0/−1), 4.83 eV above the valence-band top and 1.59 eV below the conduction-band bottom. That isn't among the levels above, since the state at a charge of 0 misses being stable by 0.39 eV where it comes nearest. In that state, with one unpaired electron and 67% of the atoms' spin on one B and two La, it has 2 O at 1.47 Å.", "The charge −2 is stable by only 0.10 eV, which is within this method's error, so it may not be stable at all. In our tests on oxides of Zn, Cd or main-group metals, DD-RSH-CAM's gap was usually wider than the measured one, in nine of them by 0.7 eV on average. So this gap may be too wide, and levels may lie nearer one edge or both than is given."]}, "run_times": ["HSE06 single point, with a search for lower states, in our DFT code, 2 runs (80 to 81 atoms): 320 to 1,360 s each on 8 vCPUs (AMD EPYC, Intel Xeon).", "HSE06 relaxation, with a search for lower states, in our DFT code, 9 runs (80 to 81 atoms): 504 to 4,463 s each on 8 vCPUs (AMD EPYC, Intel Xeon).", "HSE06 band edges of the host in our DFT code (10 atoms): 9 s on 16 vCPUs (AMD EPYC).", "HSE06 relaxation of the host's own cell in our DFT code (10 atoms): 35 s on 8 vCPUs (Intel Xeon).", "HSE06 band edges of the host in our DFT code (10 atoms): 36 s on 8 vCPUs (Intel Xeon).", "DD-RSH-CAM single point, with a search for lower states, in our DFT code, 2 runs (80 to 81 atoms): 843 to 1,988 s each on 8 vCPUs (Intel Xeon).", "DD-RSH-CAM relaxation, with a search for lower states, in our DFT code, 9 runs (80 to 81 atoms): 761 to 6,803 s each on 8 vCPUs (AMD EPYC, Intel Xeon).", "DD-RSH-CAM band edges of the host in our DFT code (10 atoms): 19 s on 16 vCPUs (AMD EPYC).", "DD-RSH-CAM relaxation of the host's own cell in our DFT code (10 atoms): 54 s on 8 vCPUs (Intel Xeon).", "DD-RSH-CAM band edges of the host in our DFT code (10 atoms): 38 s on 8 vCPUs (AMD EPYC).", "HSE06 single point of a reference in our DFT code (12 atoms): 20 s on 8 vCPUs (AMD EPYC).", "r²SCAN single point, with a search for lower states, in our DFT code, 6 runs (80 to 81 atoms): 48 to 489 s each on 8 vCPUs (AMD EPYC, Intel Xeon).", "r²SCAN single point of a reference in our DFT code (12 atoms): 4 s on 8 vCPUs (AMD EPYC).", "G₀W₀ of the host in our DFT code (10 atoms): 23 s on 16 vCPUs (Intel Xeon).", "G₀W₀ of a doped supercell in our DFT code, 2 runs (81 atoms): 212 to 235 s each on 16 vCPUs (AMD EPYC)."]}